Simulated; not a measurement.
{"formula": "BaPu2Se4", "space_group": "Cmcm", "property": "relaxed structure and formation energy", "method": {"name": "r²SCAN+rVV10", "program": "dft", "known_error": "On compounds of Pa to Cm in our tests, with or without rVV10, it missed over 50 measured formation enthalpies by 0.07 to 0.08 eV per atom and 147 volumes by 2.2% on average. Its competing phases and elements may have used any of our builds. Put on one zero, their energies agreed within 0.13 meV per atom in nine of ten, but about one magnetic run in fifty ended in another state."}, "notes": ["A learned potential took the relaxation's first steps, and DFT finished it. No distortion of lower symmetry was looked for, except any that an order of spins or orbitals brings, so the crystal may be unstable against one.", "The values with spin–orbit coupling rest on a further run, with no atom moved and the spins started along c. All the others leave it out. With Pa to Cm we haven't tested the coupling's effect on the formation energy against measurement, and it can differ much between functionals and between programs.", "The hull is built from a list of measured and predicted phases of these elements, in the same method. Most of those were relaxed by a learned potential and then loosely by DFT, which in a few left the potential's cell as it was.", "In our tests the cohesive energies of Th to Cm missed by up to 1 eV per atom.", "The density takes Pu's mass number as 244.", "A label such as Se1 counts that element's sites, in the structure's order.", "The formation energy is relative to bcc Ba, distorted δ-Pu (not its usual form, antiferromagnetic in r²SCAN+rVV10, unlike the real metal) and trigonal Se.", "A partly filled 5f shell has several states in r²SCAN, and a calculation can end in one that is up to 0.1 eV per atom above the lowest, with another gap and another ranking of the magnetic orders.", "The moments on plutonium are the spins alone, without the orbital moment, which opposes the spin and is usually as large or larger. The real moments on plutonium, and their order, may be quite different, or they may vanish. With five 5f electrons plutonium's real moment is about 1 μB at most, and with six it is zero, so a larger spin here doesn't mean a larger real moment.", "Plutonium has no stable isotope, so this crystal is radioactive.", "Its two gaps alone don't show whether spin–orbit coupling has inverted the bands.", "With spin–orbit coupling a gap in r²SCAN+rVV10 is usually too narrow, unless the bands are inverted, so it needn't be nearer the real one than the gap without.", "r²SCAN+rVV10 can choose the wrong magnetic order, or give one to a crystal that really has none."], "caution": "Some of these results are doubtful; see the notes after them.", "values": {"formation_energy_eV_per_atom": -2.053, "energy_above_hull_meV_per_atom": 21, "cohesive_energy_eV_per_atom": 4.97, "band_gap_eV": 0.62, "gap_is_direct": false, "least_direct_gap_eV": 0.64, "density_g_per_cm3": 7.36, "volume_Å3_per_atom": 30.36, "magnetic_order": "ferrimagnetic", "kind_of_order_is_decided_in_this_method": true, "net_moment_μB_per_formula_unit": 5.0, "formation_energy_with_spin_orbit_eV_per_atom": -2.028, "band_gap_with_spin_orbit_eV": 0.32, "dimensions_of_bonding": 3, "is_polar": false, "nearest_neighbours_Å": {"Pu–Se": 2.83, "Ba–Se": 3.18}, "neighbours": {"Ba": "8 Se (2 at 3.18, 4 at 3.35 and 2 at 3.88 Å) [1 more Se at 4.63 Å]", "Pu": "6 Se at 2.83 to 2.99 Å [PuSe₆ octahedron, angles 84 to 94°]", "Se1": "4 Pu at 2.99 Å and 2 Ba at 3.88 Å", "Se2": "2 Pu at 2.83 Å (135° apart) and 2 Ba at 3.18 Å", "Se3": "3 Pu (1 at 2.91 and 2 at 2.92 Å) and 2 Ba at 3.35 Å"}, "lowest_mixture_of_other_formulas": [{"formula": "Pu2Se3", "space_group": "Pnma", "share_of_atoms": 0.714, "formation_energy_eV_per_atom": -1.929, "structure_is_from": "the Materials Project"}, {"formula": "BaSe", "space_group": "Fm-3m", "share_of_atoms": 0.286, "formation_energy_eV_per_atom": -2.395, "structure_is_from": "the Materials Project"}], "energy_above_that_mixture_meV_per_atom": 9}, "structure": {"cell": {"a": 4.286, "b": 13.977, "c": 14.19}, "sites": [["Ba", "4c", 0, 0.1116, 0.25], ["Pu", "8f", 0, 0.3665, 0.0658], ["Se", "4a", 0, 0, 0], ["Se", "4c", 0, 0.4432, 0.25], ["Se", "8f", 0, 0.2669, 0.6142]], "relaxed_in": "r²SCAN+rVV10", "before_relaxation": {"source": "a calculated one from the Alexandria database", "space_group": "Cmcm", "cell": {"a": 4.272, "b": 13.77, "c": 14.254}, "sites": [["Ba", "4c", 0, 0.1091, 0.25], ["Pu", "8f", 0, 0.3666, 0.0631], ["Se", "4a", 0, 0, 0], ["Se", "4c", 0, 0.4335, 0.25], ["Se", "8f", 0, 0.2652, 0.6132]]}}, "notes_on_the_results": {"notes": ["Through its 8 Se, Ba shares faces with 2 Ba, edges with 10 Pu, and corners with 2 Ba and 4 Pu. Through its 6 Se, Pu shares edges with 5 Ba and 5 Pu, and corners with 2 Ba and 3 Pu (Pu–Se–Pu 135 to 180°).", "The crystal lies 21 meV per atom above another structure of this formula, one built by analogy with a form of BaLu₂Se₄, in space group Pnma. That structure has a formation energy of −2.074 eV per atom and 29.8 Å³ per atom, and is listed with 28 atoms in its primitive cell. On its own mesh of k-points, that structure's gap is 0.8 eV in r²SCAN+rVV10 (a full calculation may find another magnetic order, and a gap that differs by about 1 eV).", "Relaxing the crystal in its magnetic order failed or led to another order, so its structure is not its own minimum.", "A distortion to a lower symmetry strains the crystal by up to 0.5% and shifts atoms by up to 0.04 Å, which is averaged out in the structure that is given.", "The band gap is indirect, from the zone-boundary point k = (0, 1, 0.5) to the zone-boundary point k = (0, 1, 0). At their nearest, the two edges' k-points lie 0.22 Å⁻¹ apart. Both edges of the gap belong to the majority spin. The least direct gap within one spin lies at the zone-boundary point k = (0, 1, 0). r²SCAN puts the filled 5f levels of plutonium too high and the empty ones too low, so the real gap may be much wider than r²SCAN's. Here k is in the reciprocal axes of the conventional cell."]}, "run_times": {"relaxation_and_ground_state": ["The learned potential PET-OMat, first guess at the structure, which DFT may not use (14 atoms): 9 s on 4 vCPUs (Intel Xeon).", "r²SCAN+rVV10 single point (14 atoms, 24 k-points, spin-polarised): 5.4 min on 4 vCPUs (Intel Xeon).", "r²SCAN+rVV10 single point, 20 runs (spin-polarised): from 39 s (28 atoms, 40 k-points, light settings) to 14 min (28 atoms, 48 k-points, light settings) on 16 vCPUs, summing to 75 min.", "r²SCAN+rVV10 single point, 5 runs (28 atoms, spin-polarised): from 13 min (48 k-points, light settings) to 70 min (120 k-points) on 32 vCPUs, summing to 2.7 h.", "r²SCAN+rVV10 relaxation, 2 runs (spin-polarised): 6.8 min (28 atoms, 24 k-points, 5 steps) and 8.9 min (14 atoms, 96 k-points, 6 steps) on 16 vCPUs.", "r²SCAN+rVV10 relaxation (28 atoms, 24 k-points, spin-polarised, 4 steps): 53 min on 32 vCPUs (Intel Xeon).", "r²SCAN+rVV10 single point, with its SCF unconverged, 2 runs (28 atoms, 120 k-points, spin-polarised): 31 to 92 min each on 16 vCPUs (Intel Xeon).", "r²SCAN+rVV10 relaxation, with its SCF unconverged, 2 runs (28 atoms, spin-polarised): 16 min (24 k-points) and 34 min (60 k-points) on 16 vCPUs (Intel Xeon).", "r²SCAN+rVV10 relaxation, unfinished (28 atoms, 60 k-points, spin-polarised): 5.0 h on 32 vCPUs (Intel Xeon).", "r²SCAN+rVV10 single point with band energies, 3 runs (14 atoms, spin-polarised): from 12 min (30 k-points, bands at 14 k-points) to 41 min (96 k-points, bands at 158 k-points) on 16 vCPUs (Intel Xeon), summing to 88 min.", "r²SCAN+rVV10+SOC single point with band energies, with its SCF unconverged, 2 runs (14 atoms, 30 k-points): 13 min (with a search for the band edges over many further k-points) and 13 min (bands at 14 k-points) on 16 vCPUs (AMD EPYC).", "r²SCAN+rVV10+SOC single point with band energies, 2 runs (14 atoms, 30 k-points): 50 min (bands at 14 k-points) and 67 min (with a search for the band edges over many further k-points) on 32 vCPUs (Intel Xeon).", "Together these used 439 vCPU-hours."]}}